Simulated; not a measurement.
{"formula": "La2Au4ZnSn", "space_group": "P-3m1", "property": "electric field gradients and quadrupole couplings", "method": {"name": "r²SCAN", "program": "dft", "known_error": "In our tests on 74 crystals, 83 quadrupole couplings of various elements lay typically 10% from the measured ones, and within 25% four times in five, though small ones can be far off."}, "notes": ["Spin–orbit coupling is left out, which can move the gradients at and beside Au and Sn. In our tests it moved some heavy elements' by next to nothing, and Bi's in Bi₂Se₃ by over half."], "caution": "Some of these results are doubtful; see the notes after them.", "values": {"sites": null}, "structure": {"cell": {"a": 4.721, "c": 9.622}, "sites": [["La", "2d", "1/3", "2/3", 0.2493], ["Au", "2d", "1/3", "2/3", 0.6069], ["Au", "2d", "1/3", "2/3", 0.9275], ["Zn", "1a", 0, 0, 0], ["Sn", "1b", 0, 0, 0.5]], "relaxed_in": "r²SCAN", "starting_structure": "a calculated one from the Open Quantum Materials Database"}, "ground_state": {"method": "r²SCAN", "program": "dft", "energy_above_hull_meV_per_atom": 59, "magnetic_order": "none"}, "notes_on_the_results": {"notes": ["The gradients are for atoms at rest. Vzz is the tensor's principal value of largest size, in 10²¹ V/m², and η its asymmetry. C_Q is the size of eQVzz/h, for ¹⁹⁷Au, which has spin 3/2 and Q = +547 mb (Stone, IAEA, INDC(NDS)-0833, 2021). A site's number counts its element's sites in the structure's order. None is given as a value, since a gradient at Au didn't settle.", "The gradient at Au1 didn't settle, since its Vzz of about +0.44 changes by 0.11 on a coarser mesh of k-points.", "At Au2, Vzz = +7.23 along c (along its bonds to Au and La) and η = 0, so ¹⁹⁷Au has C_Q = 95.7 MHz and its NQR line at 47.8 MHz.", "By Löwdin's projections, Au2's d orbitals hold 9.67 electrons, and dxy + dx²−y² − (dxz + dyz)/2 − dz² is +0.02, with z along the axis of Vzz. These counts move charge from anions to cations, so they compare only between sites with like neighbours, and to about 0.03 electron. A positive imbalance makes Vzz more positive, but uneven p orbitals, which aren't counted, often outweigh it.", "Vzz at other sites: La −1.60, Zn +8.77, Sn −8.18.", "At another element's site that isn't called unsure, a coarser mesh of k-points may change the gradient by up to a quarter, or by 0.04 × 10²¹ V/m² where it is small."]}, "run_times": {"this_property": ["r²SCAN single point with electric field gradients, 2 runs (8 atoms, 800 eV cutoff): 28 s (1,125 k-points) and 60 s (2,601 k-points) on 16 vCPUs (AMD EPYC).", "r²SCAN single point (8 atoms, 540 k-points): 26 s on 4 vCPUs (AMD EPYC).", "Together these used 25 vCPU-minutes."]}}